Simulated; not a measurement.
{"molecule": "Ga(NCO)", "what": "The cross section and rate for the ionisation of (isocyanato)gallium by electrons, with its polarisability, in the gas", "formula": "CGaNO", "ligands": {"NCO": "isocyanato"}, "about": "Each species is calculated as one molecule in vacuum, in its lowest form found. Molecules are chosen to fill series, and some have never been made.", "series": ["The ions of M(NCO), in the gas", "The ions of GaX, in the gas", "The ions of GaMeₙ(NCO), in the gas", "The ions of Ga(NCO)ₙ, in the gas"], "method": {"structure": "The lowest form found of the neutral, a singlet, from starts that the learned potential OrbMol-v2 proposed. It was relaxed in ωB97X-D3(BJ), in PySCF.", "cross_section": "The binary-encounter-Bethe (BEB) model of Kim and Rudd (Phys. Rev. A 50, 3954), a formula with no fitted constant, on the binding and kinetic energies of Hartree–Fock orbitals from PySCF 2.15.1. Those are in def2-TZVP. The level with the largest share (99%) of the orbital that ωB97X-D3(BJ)'s ion lacks is moved to ωB97M-V's vertical ionisation energy, as is any that lies above that, and the others keep Hartree–Fock's energies, which are often too deep. The rates depend strongly on those levels, so they're rougher than the peak. It's the total over all the ions that a collision gives, but leaves out excitation followed by autoionisation. Orbitals of like energies are listed together. Atoms beyond Ne have that basis uncontracted, and SBKJC core potentials, after Huo and Kim (Chem. Phys. Lett. 319, 576). Ionisation from those cores is left out.", "on_G₀W₀'s_levels": "The same sum, on ωB97X-D3(BJ)'s orbitals in that basis, with their binding energies from PySCF's G₀W₀ (density-fitted, by analytic continuation), and with no level moved. Each estimates a band of the photoelectron spectrum, without spin–orbit coupling, though beyond about 20 eV a real band often breaks up into satellites. Levels that DFT puts deeper than 40 eV only keep DFT's energies, and are marked so. A level's make-up is Löwdin's, in the free atoms' orbitals.", "dipole_and_polarisability": "ωB97M-V without its VV10 term, in PySCF, with all electrons in x2c-TZVPPall and diffuse functions. The polarisability is the electronic part alone, from the dipole in small static fields."}, "checks_against_measurements": ["On 13 measured peak cross sections of main-group molecules (etchants, CO2 and halides of Si, Ga, Ge and Sn), BEB on Hartree–Fock's levels is off by a mean of 1.54 Å² (20.6%), and it misses the limits that were set beforehand (20% in values, 50% in their differences, and 85% of those with the right sign). Its mean signed error is -9.8%, and its largest is 3.71 Å². Its differences between related molecules are 38% off, and 10 of the 11 that are clearly not zero have the right sign. On those 13, BEB on G₀W₀'s levels is off by 22.7%, and misses the limits too. On 7 more (alcohols, oxides of nitrogen and C2H2), which are too few to judge, the two are off by 12.5% and 20.6%, or 16.1% and 19.5% with a rough value for SiMe4.", "The rates, and the cross sections away from the peak, aren't checked.", "On 240 measured photoelectron bands up to 20 eV, of 50 small closed-shell molecules with no metal (matched in order), G₀W₀ is off by a mean of 0.24 eV (1.6%) and at most 1.0 eV, which passes the limit of 3% that was set beforehand. On 58 measured first bands of closed shells, many with heavy atoms, G₀W₀ is off by a mean of 0.15 eV (1.3%) and at most 0.5 eV, which passes the limit of 3% that was set beforehand. Radicals' aren't checked.", "On 16 measured polarisabilities (of hydrides, halides, three metallocenes and OsO4), ωB97M-V is off by a mean of 0.31 Å³ (3.6%), which passes the limit of 6% that was set beforehand, as do its trends. It had no case like this one, so this counts as unchecked."], "vertical_ionisation_energy_eV": {"ωB97M-V": 10.47, "PBE0-D3(BJ)": 10.28, "r²SCAN-D4": 10.21, "B2GP-PLYP-D3(BJ)": 10.34, "CCSD(T)": 10.46}, "Hartree–Fock_orbitals_[binding_eV,kinetic_eV,electrons]": [[10.1, 24.3, 2, "moved to the ionisation energy"], [11.7, 49.4, 4], [17.0, 46.7, 4], [18.7, 60.6, 2], [20.1, 62.7, 2], [32.1, 285.6, 2], [32.3, 352.8, 8], [33.4, 121.5, 2], [39.2, 74.8, 2], [123.5, 166.7, 6], [179.6, 88.7, 2], [309.6, 435.9, 2], [423.3, 601.8, 2], [560.2, 794.4, 2]], "BEB_cross_section_Å²": {"12 eV": 0.26, "15 eV": 1.09, "20 eV": 2.41, "30 eV": 4.52, "50 eV": 6.41, "70 eV": 6.99, "100 eV": 7.02, "200 eV": 5.95, "500 eV": 3.81, "1000 eV": 2.43}, "its_peak": {"eV": 85, "Å²": 7.07}, "BEB_rate_coefficient_for_Maxwellian_electrons_m³_per_s": {"kT = 2 eV": {"value": 1.6e-16, "with_the_methods'_highest_and_lowest_ionisation_energies": [1.6e-16, 1.8e-16]}, "kT = 3 eV": {"value": 1.4e-15, "with_the_methods'_highest_and_lowest_ionisation_energies": [1.4e-15, 1.5e-15]}, "kT = 5 eV": {"value": 8.9e-15, "with_the_methods'_highest_and_lowest_ionisation_energies": [8.9e-15, 9.3e-15]}, "kT = 10 eV": {"value": 4.6e-14, "with_the_methods'_highest_and_lowest_ionisation_energies": [4.6e-14, 4.7e-14]}}, "on_G₀W₀'s_levels": {"G₀W₀_levels_[binding_eV,kinetic_eV,electrons,make-up]": [[10.3, 30.6, 2, "68% Ga 4s"], [10.8, 52.8, 4, "56% N 2p, 38% O 2p"], [15.3, 46.3, 4, "42% O 2p, 38% C 2p"], [16.6, 66.6, 2, "57% O 2p"], [17.7, 59.9, 2, "40% N 2p"], [26.9, 351.6, 10, "99% Ga 3d"], [28.2, 67.5, 2, "45% N 2s, 26% C 2p"], [33.3, 76.0, 2, "55% O 2s"], [105.5, 165.6, 6, "100% Ga 3p", "DFT's"], [156.4, 87.9, 2, "100% Ga 3s", "DFT's"], [282.8, 435.2, 2, "99% C 1s", "DFT's"], [391.9, 601.2, 2, "100% N 1s", "DFT's"], [523.6, 793.7, 2, "100% O 1s", "DFT's"]], "BEB_cross_section_Å²": {"12 eV": 0.413, "15 eV": 1.27, "20 eV": 2.89, "30 eV": 5.2, "50 eV": 7.34, "70 eV": 7.97, "100 eV": 7.99, "200 eV": 6.77, "500 eV": 4.33, "1000 eV": 2.76}, "its_peak": {"eV": 84, "Å²": 8.05}, "BEB_rate_coefficient_for_Maxwellian_electrons_m³_per_s": {"kT = 2 eV": 2.1e-16, "kT = 3 eV": 1.7e-15, "kT = 5 eV": 1.1e-14, "kT = 10 eV": 5.4e-14}, "agreement": "Its first level, at 10.27 eV, is 2% below ωB97M-V's vertical ionisation energy. Its peak is 14% above that on Hartree–Fock's levels, and its rate at kT = 3 eV is 23% above theirs."}, "in_ωB97M-V": {"dipole_moment_D": 3.3, "mean_polarisability_Å³": 8.12}, "atoms_in_ωB97X-D3(BJ)_Å": "Ga 0.000 0.000 0.000; O -0.847 0.657 -4.127; C -0.609 0.471 -2.995; N -0.366 0.280 -1.836", "run_times": ["ωB97X-D3(BJ) relaxations of a neutral species, with its vibrations, and its single points in four functionals and with spin–orbit coupling, and its ions at that structure, its Hartree–Fock orbitals and its dipole in small fields, in PySCF (4 atoms): 190 s on 4 vCPUs (AMD EPYC).", "ωB97X-D3(BJ) single points of a neutral and its cation, with the neutral's Hartree–Fock orbitals and G0W0 levels, in PySCF (4 atoms): 52 s on 4 vCPUs (AMD EPYC)."]}